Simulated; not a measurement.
{"formula": "Sr3MgAl", "space_group": "Cmcm", "property": "plasma frequency and Fermi velocity", "method": {"name": "r²SCAN", "program": "The DFT code and BoltzTraP2 26.3.1", "known_error": "In our tests on 28 metals, its plasma frequencies missed the measured ones by 13% in the median and were mostly too high, most of all in the magnets Fe and FeSn, at 1.7 and 2.6 times the measured."}, "notes": ["BoltzTraP2 interpolated the bands from 13107 irreducible k-points. The sums over the Fermi surface are at 300 K, without spin–orbit coupling. The plasma frequency is Drude's, unscreened. All electrons are taken to have one mean free path λ, which isn't calculated. Correlations that make electrons heavier are left out."], "structure": {"cell": {"a": 5.788, "b": 22.522, "c": 5.786}, "sites": [["Sr", "4c", 0, 0.0742, 0.25], ["Sr", "4c", 0, 0.2497, 0.25], ["Sr", "4c", 0, 0.4257, 0.25], ["Mg", "4c", 0, 0.6627, 0.25], ["Al", "4c", 0, 0.8386, 0.25]], "relaxed_in": "r²SCAN", "starting_structure": "a calculated one from the Alexandria database"}, "values": {"plasma_frequency_eV": 2.32, "rms_fermi_velocity_1e5_m_per_s": 3.26, "resistivity_times_mean_free_path_1e-16_ohm_m2": 34.0, "lowest_plasma_frequency_eV": 2.18, "highest_plasma_frequency_eV": 2.52, "resistivity_times_mean_free_path_along_best_axis_1e-16_ohm_m2": 31.2, "resistivity_times_mean_free_path_along_worst_axis_1e-16_ohm_m2": 36.9}, "ground_state": {"method": "r²SCAN", "program": "dft", "energy_above_hull_meV_per_atom": 60, "magnetic_order": "none"}, "notes_on_the_results": {"notes": ["The plasma frequency is 2.52 eV along b, 2.24 along c and 2.18 along a, with a root mean square of 2.32. On their own k-mesh, these sums have 0.73 states per eV and atom at the Fermi level.", "The resistivity times λ is 31.2 × 10⁻¹⁶ Ω m² along b, 34.4 along c and 36.9 along a, with a harmonic mean of 34.0."]}, "run_times": {"this_property": ["r²SCAN single point with band energies, 20 runs (10 atoms, 128 k-points): from 9 s (bands at 48 k-points) to 62 s (bands at 2,185 k-points) on 16 vCPUs (AMD EPYC), summing to 12 min.", "BoltzTraP2, band interpolation and Boltzmann transport, 5 runs (10 atoms): from 3 s (9 bands, 48 irreducible k-points) to 21 s (10 bands, 1,734 irreducible k-points) on 4 vCPUs (AMD EPYC), summing to 38 s.", "BoltzTraP2, band interpolation and Boltzmann transport, 2 runs (10 atoms): 67 s (10 bands, 4,581 irreducible k-points) and 11 min (9 bands, 13,107 irreducible k-points) on 32 vCPUs (AMD EPYC).", "Together these used 9.8 vCPU-hours."]}}